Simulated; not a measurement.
{"property": "migration barrier of a dopant or an impurity", "host": "ZrSiO4", "host_structure": "zircon-type", "guest": "He", "defect": "interstitial He", "charge": 0, "unpaired_electrons": 0, "choice_of_charge": "Only this charge was tried. It needn't be the stable one at a given Fermi level.", "definition": "The highest point of the lowest path that was found on which the guest can travel without end in at least one direction, counted from the defect's lowest form (a form is a relaxed local minimum), at a fixed charge and spin. As for diffusion in equilibrium, the path needn't pass through that form, though a guest that starts there has to get out of it first. The guest may take a host atom's site while that atom stays beside it (within 3.3 Å for the lowest form, unless the path has a lower one, and about 4.7 Å on the way, or 0.3 Å more in the larger cell). It leaves out the energy to form the defect, and any trapping at others.", "method": "Plane-wave PAW DFT in our DFT code, on the host's r²SCAN lattice, with the supercell fixed and all atoms free. Forms were relaxed from many starts and joined by climbing-image elastic bands, in r²SCAN at 420 eV, in 96 sites with one mean-value k-point. The search then went on from its low forms and hops in 324 sites with the Γ point. In all it took 55 relaxations and 32 bands in r²SCAN. r²SCAN's barrier is from single points on the deciding structures, at 520 eV with one mean-value k-point. HSE06's adds to each of those the change from r²SCAN to HSE06 in the 96-site cell, where both relaxed the forms and the bands. HSE06 had no search of its own. The barrier has no spin polarisation. Single points at 420 eV, with the searches' k-points, then tested the lowest form and the highest saddle against r²SCAN's triplet and, if that lay under 2.5 eV above, against a start with opposite spins. Warnings about magnetism can come from those. There is no zero-point, thermal, spin–orbit or added dispersion term.", "known_errors": "Against measured barriers of interstitials, r²SCAN missed 13 in covalent semiconductors, mostly silicon, by 0.11 eV on average (at worst 0.75 too low); 5 of H, Li and He in TiO₂, SnO₂ and In₂O₃ by 0.42 eV on average (at worst 1.15 too low); and 10 loosely measured ones, most in nitrides, by 0.43 eV on average (at worst 1.15 too low). HSE06 did about as well. None was of a halogen or in HfO₂, ZrO₂ or Al₂O₃, and a measured barrier can include trapping or be along a harder direction. The search can miss a lower form or path. A second one, with other random starts and twice the effort, moved 3 of 97 barriers by over 0.1 eV. VASP, on the same structures, came within 0.02 eV of 18 r²SCAN barriers of closed-shell defects in hosts with a gap, on average, and 0.11 at worst.", "migration_barrier_eV": {"r2SCAN": 0.05, "HSE06": 0.05}, "r2SCAN_barrier_is_for_travel": "along [0 0 1]", "directions": {"about": "These are r²SCAN's as relaxed, and those by extent count from form A. Directions and planes are in the conventional cell, and stand for their equivalents, which together may span more dimensions than one path does. All but the lowest had a lighter search, and so are upper bounds.", "r2SCAN_barriers_by_extent_of_travel_eV": {"along [0 0 1]": 0.05, "in all three dimensions": 0.47}}, "path": {"about": "Structures and energies here are r²SCAN's as relaxed, before the final single points, and energies count from form A. A letter stands for all of a form's copies by symmetry, and a hop may be taken either way. Up to five of the lowest forms are listed, with those on the path. Other atoms than those named may lie well off their sites.", "forms": {"A": {"r2SCAN_energy_eV": 0.0, "is": "He between the sites. Nearest to the guest are 2 O at 2.00 Å, 4 O at 2.20 to 2.34 Å and 2 Si at 2.42 Å."}}, "hops": [{"hop": 1, "between": ["A", "A"], "largest_moves": "He by 1.5 Å", "r2SCAN_energies_along_it_eV": [0.0, 0.05, 0.05, 0.05, 0.0], "is_the_highest": true}], "a_sequence_of_hops_that_repeats": [1], "at_the_highest_saddle": "Nearest to the guest are 4 O at 2.03 to 2.09 Å, 1 Si at 2.38 Å, 1 Zr at 2.38 Å and 2 O at 2.53 Å."}, "r2SCAN_as_relaxed_by_sites_in_the_supercell_eV": {"96": 0.05, "324": 0.05, "96, for the larger cell's form and saddle": 0.05}, "structures": {"about": "The cells are the host's r²SCAN ones. The atoms are those within 4.5 Å of the guest, in Å from it, as r²SCAN relaxed them. The saddle needn't lie beside the lowest form.", "space_group": "I4_1/amd (141)", "conventional_cell_ang": [[6.624, 0.0, 0.0], [0.0, 6.624, 0.0], [0.0, 0.0, 5.988]], "supercell_ang": [[-9.935, 9.935, 8.982], [9.935, -9.935, 8.982], [9.935, 9.935, -8.982]], "lowest_form": ["He 0.00 0.00 0.00", "O -0.33 -1.94 0.34", "O -0.33 1.94 -0.33", "O 1.81 -0.44 -1.16", "O 1.81 0.44 1.18", "O -1.47 -0.45 -1.76", "O -1.46 0.45 1.77", "Si -1.53 -1.72 -0.74", "Si -1.53 1.73 0.75", "Zr 1.80 1.69 -0.74", "Zr 1.80 -1.69 0.75", "O 0.57 1.65 -2.65", "Zr -1.53 1.68 -2.23", "O 0.57 -1.65 2.66", "Zr -1.53 -1.67 2.24", "O -2.75 1.66 -0.32", "O -2.75 -1.66 0.33", "Si 1.80 -1.66 -2.24", "Si 1.80 1.66 2.25", "O 1.81 -2.88 -1.17", "O 1.81 2.88 1.18", "O 0.57 -1.67 -3.30", "O 0.57 1.67 3.32", "O -1.58 -2.90 -1.85", "O -1.58 2.90 1.86", "O 3.88 1.67 -0.32", "O 3.88 -1.67 0.33", "O 1.81 3.76 -1.17", "O 1.81 -3.76 1.18", "O 3.00 1.66 -2.66", "O 3.01 -1.66 2.67", "Zr -1.52 -1.66 -3.73", "Zr -1.52 1.66 3.74", "O -1.52 0.43 -4.14", "O -1.52 -0.43 4.15", "Si 1.78 1.65 -3.73", "Si 1.78 -1.65 3.74", "O -1.57 3.78 -1.85", "O -1.57 -3.78 1.86"], "highest_saddle": ["He 0.00 0.00 0.00", "O -0.45 1.93 0.43", "O 1.93 -0.45 -0.43", "O -0.44 -1.74 1.06", "O -1.74 -0.44 -1.06", "Si -1.68 -1.68 0.00", "Zr 1.68 1.68 0.00", "O 1.61 0.45 1.89", "O 0.45 1.61 -1.89", "Zr 1.69 -1.67 1.49", "Zr -1.67 1.69 -1.49", "Si -1.65 1.73 1.50", "Si 1.73 -1.66 -1.50", "O -1.60 0.46 2.52", "O 0.46 -1.60 -2.52", "O -2.88 1.67 0.42", "O 1.67 -2.88 -0.43", "O -2.88 -1.67 1.09", "O -1.67 -2.88 -1.09", "Zr -1.64 -1.64 2.98", "Zr -1.64 -1.64 -2.98", "Si 1.66 1.66 2.98", "Si 1.66 1.66 -2.99", "O 0.45 -1.65 3.40", "O -1.65 0.45 -3.41", "O 1.70 2.89 1.92", "O 2.89 1.70 -1.93", "O 3.76 1.68 0.42", "O 1.68 3.76 -0.43", "O -1.71 2.90 2.61", "O 2.91 -1.71 -2.61", "O 3.79 -1.68 1.10", "O -1.68 3.79 -1.10", "O 0.44 1.68 4.06", "O 1.68 0.44 -4.06"]}, "warnings_in_any_run_including_those_set_aside": {"cutoff_below_recommended": "The cutoff of 420 eV is below the recommended 700 eV.", "changed_orbitals": "An atom's p, d or f electrons moved to other orbitals or atoms between two SCF runs.", "lost_moment": "An atom or the cell lost its initial magnetic moment."}, "run_times": ["a first look at one charge, with several r²SCAN relaxations side by side, in our DFT code (97 atoms): 208 s on 16 vCPUs (AMD EPYC).", "a stretch of the search, which is many r²SCAN relaxations and elastic bands, in our DFT code, 2 runs (97 to 325 atoms): 1,598 to 3,143 s each on 16 vCPUs (AMD EPYC).", "r²SCAN single point, in our DFT code, 2 runs (97 atoms): 24 to 25 s each on 16 vCPUs (AMD EPYC).", "r²SCAN single point, at the higher cutoff and on the finer mesh, in our DFT code, 2 runs (325 atoms): 106 to 115 s each on 16 vCPUs (AMD EPYC).", "relaxations in r²SCAN and then in HSE06, in our DFT code (97 atoms): 189 s on 16 vCPUs (AMD EPYC).", "elastic bands in r²SCAN and then in HSE06, with their ends' relaxations, in our DFT code (97 atoms): 448 s on 16 vCPUs (AMD EPYC).", "HSE06 single point, in our DFT code (97 atoms): 166 s on 16 vCPUs (AMD EPYC).", "r²SCAN single points that test a closed shell against spin-polarised states, in our DFT code, 3 runs (97 to 325 atoms): 57 to 305 s each on 16 vCPUs (AMD EPYC)."]}